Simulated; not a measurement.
{"formula": "Ag5SbS4", "space_group": "Immm", "property": "Mössbauer parameters", "of": {"nucleus": "121Sb"}, "method": {"name": "r²SCAN", "program": "dft", "known_error": "In our tests its isomer shifts missed 16 measured ones by 0.5 mm/s on average, and its quadrupole couplings missed 83 measured ones of various elements, three of them Sb's, by 10% in the median."}, "notes": ["The parameters are for atoms at rest. Velocities are for the γ ray of 37.13 keV. The coupling is eQVzz, for the ground level's tabulated quadrupole moment Q of −543 mb (Stone, IAEA, INDC(NDS)-0833, 2021).", "The isomer shift is against InSb, from the density at the nucleus by a straight line that is fitted to the measured shifts of 16 sites. In our tests that line put InSb itself at +0.47 mm/s, and not at zero. How well it ranks similar crystals hasn't been tested.", "Spin–orbit coupling is left out, which can move the gradients at and beside Sb. In our tests it moved some heavy elements' by next to nothing, and Bi's in Bi₂Se₃ by over half.", "The remaining notes are on the crystal's structure and ground state.", "r²SCAN puts Cu's and Ag's filled d levels too high, so such a compound's gap is typically 0.6 to 1.1 eV too narrow, and can close."], "caution": "The crystal's structure or ground state is in some doubt; see the notes after the results.", "structure": {"cell": {"a": 3.969, "b": 7.39, "c": 14.326}, "sites": [["Ag", "2a", 0, 0, 0], ["Ag", "8l", 0, 0.2689, 0.3212], ["Sb", "2d", 0.5, 0, 0.5], ["S", "4h", 0, 0.2619, 0.5], ["S", "4j", 0.5, 0, 0.3085]], "relaxed_in": "r²SCAN", "starting_structure": "a calculated one from the Alexandria database"}, "values": {"sites": {"Sb": {"isomer_shift_mm_per_s": -8.26, "quadrupole_coupling_mm_per_s": 0.53, "Vzz_1e21_V_per_m2": -1.21, "asymmetry": 0.12, "Vzz_axis": "along a"}}}, "ground_state": {"method": "r²SCAN", "program": "dft", "energy_above_hull_meV_per_atom": 107, "magnetic_order": "none"}, "notes_on_the_results": {"notes": ["By Löwdin's projections, Sb's valence shell holds 1.93 s and 2.25 p electrons, of which the p orbital along the axis of Vzz holds 0.76 electrons, and the two across it 0.75 each on average. These counts move charge from anions to cations, so they compare only between sites with like neighbours, and to about 0.03 electron. In our tests an imbalance of under 0.2 electron followed the gradient poorly. In a few test crystals an s electron was worth about −19 mm/s of shift, and a p electron +1.", "The remaining notes are on the crystal's structure and ground state.", "Another structure of this formula, a measured one (COD 9013429) in space group Cmc2_1, lies 98 meV per atom below the crystal."]}, "run_times": {"this_property": ["r²SCAN single point with electric field gradients (10 atoms, 192 k-points): 13 s on 4 vCPUs (Intel Xeon).", "r²SCAN single point (10 atoms, 192 k-points): 31 s on 4 vCPUs (Intel Xeon).", "Together these used 2.9 vCPU-minutes."]}}